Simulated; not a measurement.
{"formula": "Ba2AgZnSn2", "space_group": "P-6m2", "property": "orbital make-up of the electronic states", "method": {"name": "r²SCAN, with Löwdin's projections of the states", "program": "our DFT code", "known_error": "In our tests on 61 crystals, our DFT code and VASP agreed within 0.05 eV on a centre and 1 point on a share nine times in ten, but another choice of orbitals often changes a share by 10 to 60% of itself, and typically moves a centre by 0.1 eV, or by 0.3 for an early metal's d and 0.7 for a metal's p."}, "notes": ["Our DFT code projects the states on free atoms' orbitals, made orthogonal by Löwdin's method, and our own script averages over energy, so counts and shares are approximate.", "A shell's centre is the mean energy of the middle 80% of its filled states, over all its element's atoms, and its marks are the means around their 10% and 90% points. Its count includes its share of the bonds, so a formally empty shell has one too.", "In our tests against measurement (in arXiv:1505.05245 and arXiv:2007.11150), r²SCAN put the d states of Zn and Cd 1.6 to 3.2 eV too high.", "Energies are from the Fermi level, and states are counted down to −12 eV, or −17 for Ba 5p, Zn 3d, Sn 5s and Sn 5p. A shell may have gaps between its marks, so its centre is a mean and needn't be a level. Weight in a distant band can pull a mark far out, and the centre too.", "Densities of states are of both spins, and are converged to about 5%, except beside narrow peaks and in dips. Those at the Fermi level are averaged over about 0.1 eV, so beside a steep edge they take in its tail.", "The rest of the states lies in shells that aren't named, such as most elements' outer s, or in no orbital, as between the atoms. Most metals' empty p shells aren't projected on, so their neighbours' counts and shares take in part of that weight.", "The empty d shell of Ba is projected on for the shares, and not for the counts.", "The d shell of Ba is wide enough to take in part of the neighbours' states, so its weight at the Fermi level can be too high.", "These states are calculated without spin–orbit coupling, which would split Ba 5p and Sn 5p."], "structure": {"cell": {"a": 4.727, "c": 10.074}, "sites": [["Ba", "2g", 0, 0, 0.2466], ["Ag", "1c", "1/3", "2/3", 0], ["Zn", "1f", "2/3", "1/3", 0.5], ["Sn", "1d", "1/3", "2/3", 0.5], ["Sn", "1e", "2/3", "1/3", 0]], "relaxed_in": "r²SCAN", "starting_structure": "a calculated one from the Open Quantum Materials Database"}, "values": {"filled_shells": {"Ba 5p": {"electrons_per_atom": 6.0, "centre_eV": -13.59, "lower_mark_eV": -13.7, "upper_mark_eV": -13.5}, "Ag 4d": {"electrons_per_atom": 9.8, "centre_eV": -4.67, "lower_mark_eV": -5.1, "upper_mark_eV": -4.2}, "Zn 3d": {"electrons_per_atom": 10.0, "centre_eV": -7.18, "lower_mark_eV": -7.4, "upper_mark_eV": -6.9}, "Sn 5s": {"electrons_per_atom": 1.7, "centre_eV": -6.82, "lower_mark_eV": -7.9, "upper_mark_eV": -3.1}, "Sn 5p": {"electrons_per_atom": 4.0, "centre_eV": -1.29, "lower_mark_eV": -4.3, "upper_mark_eV": -0.2}}, "states_at_the_fermi_level_per_eV_per_atom": 0.39, "mean_states_per_eV_per_atom_in_ranges_from_the_fermi_level": {"−1.5 to 0 eV": 0.75, "−0.3 to 0 eV": 0.98, "0 to 0.3 eV": 0.24, "0 to 1.5 eV": 0.4}, "shares_at_the_fermi_level_percent": {"Sn 5p": 65, "Ba 5d": 22, "Ag 4d": 4, "Sn 5s": 1, "the rest": 8}, "states_at_the_fermi_level_per_eV_per_atom_of_its_element": {"Ba 5d": 0.26, "Ag 4d": 0.083, "Zn 3d": 0.007, "Sn 5s": 0.01, "Sn 5p": 0.77}}, "ground_state": {"method": "r²SCAN", "program": "our DFT code", "energy_above_hull_meV_per_atom": 24, "magnetic_order": "none"}, "notes_on_the_results": {"notes": ["Within 1.5 eV of the Fermi level the density of states, per eV and atom and averaged over about 0.1 eV, is highest (1.23) at −0.40 eV. It stays above half of that from −0.58 to −0.03 eV. Within 1.5 eV of the Fermi level it is lowest (0.13) at +0.45 eV."]}, "run_times": {"this_property": ["Our DFT code, r²SCAN single point with density of states, 2 runs (6 atoms, 324 k-points, 1,792-point k-mesh for the density of states): 66 to 68 s each on 4 vCPUs (AMD EPYC).", "Of these, the runs added for the analysis of the shells (methods run: r²SCAN) used 4.4 vCPU-minutes.", "Of these, the runs added for the analysis of the Fermi level (methods run: r²SCAN) used 4.5 vCPU-minutes.", "A calculation may also rest on runs that weren't added for it."]}}